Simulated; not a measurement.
{"formula": "MnFe3V2(PO4)6", "space_group": "P1", "property": "Bader charges", "method": {"name": "r²SCAN+U (U = 1.7 eV on Mn, 2.5 eV on Fe and 1 eV on V), with Bader's analysis of the density", "program": "our DFT code", "known_error": "In our tests on over 100 crystals, our DFT code's and VASP's mean charges of an element differed by 0.01 e in the median, and by about 0.3 e at most, in perchlorates, where our DFT code's match a calculation with all the electrons."}, "notes": ["Sites are numbered by element in the order of the structure's list, and are given only where an element's atoms differ by 0.05 e or more.", "A Bader charge is not an oxidation state: in a salt it's usually smaller, and in an alloy it also counts how the atoms share the space.", "Our own script averages the atoms' charges, and gives any maximum of the density on a bond between two like atoms of a non-metal or metalloid to those atoms.", "The remaining notes are on the crystal's structure and ground state.", "In our tests on oxides, the gap in r²SCAN with a U missed measured ones by 0.5 eV on average, and was about as often too wide as too narrow.", "r²SCAN+U can choose the wrong magnetic order, or give one to a crystal that really has none.", "With a U, an order of the d orbitals can distort a crystal far more than it really does."], "caution": "The crystal's structure or ground state is in some doubt; see the notes after the results.", "structure": {"cell": {"a": 8.224, "b": 8.346, "c": 8.454, "alpha": 61.13, "beta": 62.06, "gamma": 62.22}, "sites": [["Mn", "1a", 0, 0, 0], ["Fe", "1a", 0.2168, 0.206, 0.2048], ["Fe", "1a", 0.5085, 0.4968, 0.5016], ["Fe", "1a", 0.7171, 0.7073, 0.7038], ["V", "1a", 0.3616, 0.3531, 0.3539], ["V", "1a", 0.8625, 0.8513, 0.851], ["P", "1a", 0.1122, 0.3993, 0.8061], ["P", "1a", 0.3145, 0.898, 0.5992], ["P", "1a", 0.4053, 0.8077, 0.1022], ["P", "1a", 0.6126, 0.305, 0.9039], ["P", "1a", 0.81, 0.1028, 0.4036], ["P", "1a", 0.9121, 0.6046, 0.3052], ["O", "1a", 0.0401, 0.2402, 0.8499], ["O", "1a", 0.1082, 0.9076, 0.7459], ["O", "1a", 0.1171, 0.4514, 0.2883], ["O", "1a", 0.1863, 0.3574, 0.9596], ["O", "1a", 0.2492, 0.8532, 0.026], ["O", "1a", 0.2647, 0.4168, 0.605], ["O", "1a", 0.3027, 0.1032, 0.4466], ["O", "1a", 0.3628, 0.9603, 0.1757], ["O", "1a", 0.3674, 0.7456, 0.5206], ["O", "1a", 0.4175, 0.6034, 0.2571], ["O", "1a", 0.4579, 0.2876, 0.1033], ["O", "1a", 0.4646, 0.8539, 0.6819], ["O", "1a", 0.5437, 0.347, 0.7466], ["O", "1a", 0.6044, 0.2584, 0.4222], ["O", "1a", 0.6109, 0.7936, 0.9504], ["O", "1a", 0.6867, 0.4603, 0.8627], ["O", "1a", 0.7572, 0.5318, 0.3398], ["O", "1a", 0.7706, 0.1021, 0.9176], ["O", "1a", 0.7981, 0.9468, 0.6065], ["O", "1a", 0.8441, 0.0313, 0.2561], ["O", "1a", 0.8676, 0.6706, 0.4628], ["O", "1a", 0.9268, 0.7648, 0.1035], ["O", "1a", 0.956, 0.6013, 0.7918], ["O", "1a", 0.967, 0.1789, 0.3593]], "relaxed_in": "r²SCAN+U (U = 1.7 eV on Mn, 2.5 eV on Fe and 1 eV on V)", "starting_structure": "a calculated one from the Materials Project"}, "values": {"mean_charges_e": {"Mn": 1.97, "Fe": 2.04, "V": 2.07, "P": 3.9, "O": -1.49}, "charges_of_unlike_sites_e": {"O1": -1.47, "O2": -1.48, "O3": -1.48, "O4": -1.5, "O5": -1.47, "O6": -1.49, "O7": -1.48, "O8": -1.49, "O9": -1.49, "O10": -1.48, "O11": -1.49, "O12": -1.49, "O13": -1.49, "O14": -1.47, "O15": -1.48, "O16": -1.49, "O17": -1.49, "O18": -1.45, "O19": -1.48, "O20": -1.53, "O21": -1.5, "O22": -1.45, "O23": -1.49, "O24": -1.49}, "mean_basin_volumes_Å3": {"Mn": 7.8, "Fe": 7.6, "V": 9.0, "P": 2.8, "O": 14.9}}, "ground_state": {"method": "r²SCAN+U", "program": "our DFT code", "energy_above_hull_meV_per_atom": 54, "magnetic_order": "ferrimagnetic"}, "notes_on_the_results": {"notes": ["The remaining notes are on the crystal's structure and ground state.", "The crystal's relaxation began in space group R3 with 36 atoms in the primitive cell, and didn't keep that symmetry."]}, "run_times": {"this_property": ["Our DFT code, r²SCAN+U single point with Bader charges (36 atoms, 144 k-points, spin-polarised): 7.5 min on 16 vCPUs (Intel Xeon)."]}}